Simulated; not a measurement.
{"formula": "Sr2InSbS5", "space_group": "Cmc2_1", "property": "piezoelectric response", "method": {"name": "r²SCAN+rVV10, from the Berry phases and stresses of strained cells, the Born charges and the vibrations at Γ, at 0 K, with the response to a field in r²SCAN", "program": "dft", "known_error": "In our tests of r²SCAN on three crystals like wurtzite, d₃₃ was 2 to 20% from the measured one, and a soft crystal's coefficients, or those whose electrons' and atoms' parts largely cancel, can be much further off."}, "notes": ["The values leave out spin–orbit coupling.", "The remaining notes are on the crystal's structure and ground state.", "The gap in r²SCAN+rVV10 is typically 20 to 30% too narrow, by our tests."], "values": {"largest_longitudinal_e_C_per_m2": null, "largest_longitudinal_d_pC_per_N": null, "largest_shear_d_pC_per_N": null, "size_of_hydrostatic_d_pC_per_N": null, "largest_longitudinal_g_mV_m_per_N": null, "largest_thickness_coupling_k2_percent": null, "largest_shear_thickness_coupling_k2_percent": null, "largest_clamped_film_e31f_C_per_m2": null, "largest_harvesting_figure_GPa": null, "e_C_per_m2": null, "d_pC_per_N": null}, "structure": {"cell": {"a": 4.04, "b": 17.689, "c": 12.366}, "sites": [["Sr", "4a", 0, 0.1104, 0], ["Sr", "4a", 0, 0.1297, 0.377], ["In", "4a", 0, 0.4433, 0.2373], ["Sb", "4a", 0, 0.2195, 0.6628], ["S", "4a", 0, 0.0429, 0.624], ["S", "4a", 0, 0.2806, 0.0179], ["S", "4a", 0, 0.3125, 0.323], ["S", "4a", 0, 0.3585, 0.6849], ["S", "4a", 0, 0.4942, 0.9111]], "relaxed_in": "r²SCAN+rVV10", "starting_structure": "a calculated one from the Alexandria database"}, "ground_state": {"method": "r²SCAN+rVV10", "program": "dft", "energy_above_hull_meV_per_atom": 14, "magnetic_order": "none"}, "notes_on_the_results": {"notes": ["No reliable coefficients were found. A vibration at Γ is imaginary, at 64i cm⁻¹, so in r²SCAN+rVV10 the crystal would distort, unless zero-point motion or heat holds it. The response to a strain is given only at a minimum. That vibration's kinetic energy is 51% S and 47% Sb. Moving the atoms along the vibration at 64i cm⁻¹ would lower the space group to Cc."]}, "run_times": {"this_property": ["r²SCAN+rVV10 finite-difference Γ-point phonons with their ground state (18 atoms, 40 k-points): 2.7 min on 16 vCPUs (AMD EPYC).", "r²SCAN DFPT permittivity and Born charges with their ground state (18 atoms, 40 k-points, further k-points of its own for the field's response): 63 s on 16 vCPUs (AMD EPYC).", "Together these used 59 vCPU-minutes."]}}